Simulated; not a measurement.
{"formula": "TbY3V4O16", "space_group": "C222", "property": "relaxed structure and formation energy", "method": {"name": "r²SCAN", "program": "our DFT code", "known_error": "On compounds of trivalent lanthanides with 4f in the core in our tests, it missed measured volumes by 1.5% and five formation enthalpies by 0.1 eV per atom on average. Its competing phases and elements may have used any of our builds. Put on one zero, their energies agreed within 0.13 meV per atom in nine of ten, but about one magnetic run in fifty ended in another state."}, "notes": ["A learned potential took the relaxation's first steps, and DFT finished it. No distortion of lower symmetry was looked for, except any that an order of spins or orbitals brings, so the crystal may be unstable against one.", "The hull is built from a list of measured and predicted phases of these elements, in the same method. Most of those were relaxed by a learned potential and then loosely by DFT, which in a few left the potential's cell as it was.", "A label such as Y1 counts that element's sites, in the structure's order.", "Our list of phases has no other structure of this formula, so none was compared.", "Tb is calculated as trivalent, with its 4f electrons held in the core, so their moment and levels are left out. Its PAW file is pslibrary's, regenerated with an added f projector that was set by agreement with VASP.", "Holding 4f in the core leaves false steps in formation energy from one lanthanide to the next. In our tests against measurement, and relative to La₂O₃, the sesquioxides in plain r²SCAN are bound too weakly by 0.4 eV for each Pr, 0.25 for Nd and 0.1 for Sm, and too strongly by up to 0.1 for Tb to Er and 0.2 for Tm. Gd's and Lu's, with 4f in the valence, are 0.15 and 0.2 too weak on that scale. The steps are smaller in alloys. The energy above the hull mostly cancels these steps. A frozen 4f shell overstates the lanthanides' contraction. In our r²SCAN tests against measured cells, insulators' volumes were typically 2% too large with Pr or Nd and 1 to 2% too small with Dy to Tm, against 0.5% too large with Y, La or Lu. Tb's filled 4f level can really lie above the anions' bands, and narrow the gap greatly. Tb₂O₃'s measured optical gap is 3.8 eV (quoted by Gillen et al., arXiv:1208.0503), while in our test HSE06 gave 5.1 with Tb's 4f shell frozen.", "The gap in r²SCAN is usually too narrow, unless a real 4f level lies inside it."], "caution": "Some of these results are doubtful; see the notes after them.", "values": {"formation_energy_eV_per_atom": -3.298, "energy_above_hull_meV_per_atom": 0, "band_gap_eV": 3.34, "density_g_per_cm3": 4.59, "volume_Å3_per_atom": 13.34, "magnetic_order_without_4f_moments": "none", "dimensions_of_bonding": 3, "is_polar": false, "nearest_neighbours_Å": {"V–O": 1.71, "Y–O": 2.3, "Tb–O": 2.31}, "neighbours": {"Tb": "8 O (4 at 2.31 and 4 at 2.44 Å) [distorted TbO₈ triangular dodecahedron]", "Y1 and Y2": "8 O at 2.30 to 2.44 Å [distorted YO₈ triangular dodecahedron]", "V1, V2 and V3": "4 O at 1.71 Å [VO₄ tetrahedron, angles 100 to 114°]", "O1 and O4": "1 V at 1.71 Å, 1 Tb at 2.31 to 2.44 Å and 1 Y at 2.31 to 2.43 Å", "O2 and O3": "1 V at 1.71 Å and 2 Y at 2.30 to 2.44 Å"}, "shortest_distances_of_other_pairs_Å": {"Tb–V": 3.14, "Y–V": 3.14, "V–V": 3.89, "Y–Y": 3.9, "Tb–Y": 3.9}, "lowest_mixture_of_other_formulas": [{"formula": "YVO4", "space_group": "I4_1/amd", "share_of_atoms": 0.75, "formation_energy_eV_per_atom": -3.294, "structure_is_from": "the Materials Project"}, {"formula": "TbVO4", "space_group": "I4_1/amd", "share_of_atoms": 0.25, "formation_energy_eV_per_atom": -3.31, "structure_is_from": "the Materials Project"}], "energy_above_that_mixture_meV_per_atom": 0}, "structure": {"cell": {"a": 6.286, "b": 10.092, "c": 10.092}, "sites": [["Tb", "2a", 0, 0, 0], ["Y", "2c", 0.5, 0, 0.5], ["Y", "4k", 0.25, 0.25, 0.2503], ["V", "2b", 0, 0.5, 0], ["V", "2d", 0, 0, 0.5], ["V", "4k", 0.25, 0.25, 0.7492], ["O", "8l", 0.0762, 0.1584, 0.8412], ["O", "8l", 0.0763, 0.3421, 0.6575], ["O", "8l", 0.1735, 0.092, 0.408], ["O", "8l", 0.1734, 0.408, 0.092]], "relaxed_in": "r²SCAN", "before_relaxation": {"source": "a guess, made by putting other elements into another crystal's structure, and relaxing or resizing it with learned potentials", "space_group": "C222", "cell": {"a": 6.307, "b": 10.122, "c": 10.123}, "sites": [["Tb", "2a", 0, 0, 0], ["Y", "2c", 0.5, 0, 0.5], ["Y", "4k", 0.25, 0.25, 0.2503], ["V", "2b", 0, 0.5, 0], ["V", "2d", 0, 0, 0.5], ["V", "4k", 0.25, 0.25, 0.7491], ["O", "8l", 0.0739, 0.1581, 0.8414], ["O", "8l", 0.0742, 0.3425, 0.6571], ["O", "8l", 0.1757, 0.0923, 0.4077], ["O", "8l", 0.1758, 0.4077, 0.0922]]}}, "notes_on_the_results": {"notes": ["Through its 8 O, Tb shares edges with 4 Y and 2 V, and corners with 4 V. Through its 8 O, Y1 shares edges with 4 Y and 2 V, and corners with 4 V. Through its 8 O, Y2 shares edges with 2 Tb, 2 Y and 2 V, and corners with 4 V. Through its 4 O, V1 shares edges with 2 Tb, and corners with 4 Y. Through its 4 O, V2 shares edges with 2 Y, and corners with 4 Y. Through its 4 O, V3 shares edges with 2 Y, and corners with 2 Tb and 2 Y.", "The formation energy is relative to hcp Tb (taken without spin, though weak 5d moments would lower that metal by about 20 meV per atom in r²SCAN with 4f frozen), hcp Y (ferromagnetic in r²SCAN, unlike the real metal; the moments lower that metal by about 40 meV per Y atom), bcc V and O₂ molecules.", "The relaxed crystal is itself among the listed phases, one built by analogy with a form of GdY₃V₄O₁₆.", "No moments survive from a start with parallel spins.", "Whether the band gap is direct is left open, since the calculated cell is nearly 2 copies of a smaller one, whose bands it folds together."]}, "run_times": {"relaxation_and_ground_state": ["The learned potential PET-OMat, first guess at the structure, which DFT may not use (24 atoms): 8 s on 4 vCPUs (AMD EPYC).", "Our DFT code, r²SCAN single point, 2 runs (24 atoms): 29 s (32 k-points, spin-polarised) and 62 s (120 k-points) on 4 vCPUs (Intel Xeon).", "Our DFT code, r²SCAN relaxation (24 atoms, 32 k-points, 6 steps): 9 s on 16 vCPUs (Intel Xeon).", "Our DFT code, r²SCAN single point with band energies (24 atoms, 32 k-points, bands at 56 k-points): 17 s on 16 vCPUs (Intel Xeon).", "Our DFT code, r²SCAN single point with band energies (24 atoms, 32 k-points, bands at 4 k-points): 20 s on 4 vCPUs (Intel Xeon).", "Together these used 15 vCPU-minutes."]}}